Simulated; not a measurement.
{"formula": "BaSrIrSi", "space_group": "R3m", "property": "relaxed structure and formation energy", "method": {"name": "r²SCAN+rVV10", "program": "dft", "known_error": "On layered crystals in our tests, it missed measured formation enthalpies by 0.08 eV per atom and volumes by 1.9% on average. Its competing phases and elements may have used any of our builds. Put on one zero, their energies agreed within 0.13 meV per atom in nine of ten, but about one magnetic run in fifty ended in another state."}, "notes": ["A learned potential took the relaxation's first steps, and DFT finished it. No distortion of lower symmetry was looked for, except any that an order of spins or orbitals brings, so the crystal may be unstable against one.", "The values with spin–orbit coupling rest on a further run, with no atom moved. All the others leave it out.", "The hull is built from a list of measured and predicted phases of these elements, in the same method. Most of those were relaxed by a learned potential and then loosely by DFT, which in a few left the potential's cell as it was.", "In our tests the cohesive energies of 22 transition metals missed by 0.4 eV per atom on average, and a compound carries its elements' errors in proportion.", "The states at the Fermi level are averaged over about 0.1 eV.", "Our list of phases has no other structure of this formula, so none was compared."], "values": {"formation_energy_eV_per_atom": -0.553, "energy_above_hull_meV_per_atom": 55, "cohesive_energy_eV_per_atom": 4.7, "band_gap_eV": 0.0, "states_at_fermi_level_per_eV_per_atom": 0.89, "unenhanced_sommerfeld_coefficient_mJ_per_K2_per_mol_of_atoms": 2.1, "density_g_per_cm3": 5.64, "volume_Å3_per_atom": 32.79, "magnetic_order": "none", "formation_energy_with_spin_orbit_eV_per_atom": -0.549, "band_gap_with_spin_orbit_eV": 0.0, "states_at_fermi_level_with_spin_orbit_per_eV_per_atom": 0.74, "dimensions_of_bonding": 2, "is_polar": true, "nearest_neighbours_Å": {"Ir–Si": 2.41, "Sr–Si": 3.21, "Ba–Ir": 3.31}, "neighbours": {"Ba": "3 Ir at 3.31 Å, 3 Si at 3.34 Å and 6 Ba at 4.18 Å", "Sr": "3 Si at 3.21 Å and 3 Ir at 3.24 Å", "Ir": "3 Si at 2.41 Å, 3 Sr at 3.24 Å and 3 Ba at 3.31 Å", "Si": "3 Ir at 2.41 Å, 3 Sr at 3.21 Å and 3 Ba at 3.34 Å"}, "lowest_mixture_of_other_formulas": [{"formula": "BaIrSi", "space_group": "Cmce", "share_of_atoms": 0.708, "formation_energy_eV_per_atom": -0.808, "structure_is_from": "Alexandria"}, {"formula": "BaSr17", "space_group": "C2/m", "share_of_atoms": 0.25, "formation_energy_eV_per_atom": -0.011, "structure_is_by_analogy": true}, {"formula": "SrIrSi", "space_group": "P4/nmm", "share_of_atoms": 0.042, "formation_energy_eV_per_atom": -0.8, "structure_is_from": "OQMD"}], "energy_above_that_mixture_meV_per_atom": 55}, "structure": {"cell": {"a": 4.176, "c": 26.054}, "sites": [["Ba", "3a", 0, 0, 0], ["Sr", "3a", 0, 0, 0.1696], ["Ir", "3a", 0, 0, 0.7535], ["Si", "3a", 0, 0, 0.4218]], "relaxed_in": "r²SCAN+rVV10", "before_relaxation": {"source": "a calculated one from the Alexandria database", "space_group": "R3m", "cell": {"a": 4.225, "c": 26.034}, "sites": [["Ba", "3a", 0, 0, 0], ["Sr", "3a", 0, 0, 0.1694], ["Ir", "3a", 0, 0, 0.754], ["Si", "3a", 0, 0, 0.4219]]}}, "notes_on_the_results": {"notes": ["The strongest bonds, judged by their lengths, form layers, and the shortest contact between those is Ba–Sr at 4.90 Å.", "The formation energy is relative to bcc Ba, fcc Sr (ferromagnetic in r²SCAN+rVV10, unlike the real metal; the moments lower that metal by about 8 meV per Sr atom), fcc Ir and diamond Si.", "No moments survive from a start with parallel spins. The first, coarse run had moments, which died in the relaxation."]}, "run_times": {"relaxation_and_ground_state": ["The learned potential PET-MAD, first guess at the structure, which DFT may not use (4 atoms): 11 s on 4 vCPUs (AMD EPYC).", "r²SCAN+rVV10 single point, 3 runs (4 atoms): from 9 s (338 k-points, light settings) to 16 s (338 k-points, spin-polarised, light settings) on 4 vCPUs (AMD EPYC), summing to 38 s.", "r²SCAN+rVV10 relaxation, 2 runs (4 atoms): 15 s (392 k-points, spin-polarised, 6 steps) and 19 s (2,000 k-points, 4 steps) on 16 vCPUs (AMD EPYC).", "r²SCAN+rVV10 single point with band energies (4 atoms, 432 k-points, bands at 208 k-points): 18 s on 4 vCPUs (AMD EPYC).", "r²SCAN+rVV10 single point with density of states (4 atoms, 1,323 k-points): 11 s on 16 vCPUs (AMD EPYC).", "r²SCAN+rVV10+SOC single point with density of states (4 atoms, 1,323 k-points): 24 s on 16 vCPUs (AMD EPYC).", "Together these used 23 vCPU-minutes."]}}